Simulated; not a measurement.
{"formula": "Li3P7", "space_group": "P2_12_12_1", "property": "elastic stiffness", "method": {"name": "r²SCAN, from the stresses under strains of about 1% with the atoms relaxed, at 0 K", "program": "dft", "known_error": "In our tests of r²SCAN on semiconductors and insulators without moments, the bulk modulus was typically 6% from the measured one (167 crystals), and the shear modulus 4%, mostly too high (57)."}, "notes": ["The constants are the independent ones, in Voigt's notation, with x along a and y in the plane of a and b.", "The first three moduli are a polycrystal's, as Hill's means of Reuss's and Voigt's bounds, and they give the sound speeds and the Debye temperature. The hydrostatic bulk modulus is a single crystal's, in the limit of zero pressure. The minimum conductivity is Cahill's estimate of what vibrations alone would carry in the same solid fully disordered, at high temperature, and isn't the crystal's.", "An elastically stable crystal can still have unstable vibrations.", "The remaining notes are on the crystal's structure and ground state.", "The gap in r²SCAN is typically 20 to 30% too narrow, by our tests."], "structure": {"cell": {"a": 7.625, "b": 9.831, "c": 10.536}, "sites": [["Li", "4a", 0.0703, 0.0255, 0.0147], ["Li", "4a", 0.0977, 0.801, 0.8093], ["Li", "4a", 0.1508, 0.6929, 0.3161], ["P", "4a", 0.0334, 0.9298, 0.2343], ["P", "4a", 0.0339, 0.9436, 0.566], ["P", "4a", 0.0945, 0.6334, 0.0048], ["P", "4a", 0.1265, 0.2816, 0.0046], ["P", "4a", 0.1366, 0.0483, 0.3882], ["P", "4a", 0.1841, 0.4287, 0.6178], ["P", "4a", 0.218, 0.3747, 0.1805]], "relaxed_in": "r²SCAN", "starting_structure": "a calculated one from the Materials Project"}, "values": {"bulk_modulus_GPa": 26.4, "shear_modulus_GPa": 13.0, "young_modulus_GPa": 33.5, "poisson_ratio": 0.29, "elastically_stable": true, "elastic_constants_GPa": {"C11": 50.0, "C12": 20.6, "C13": 18.1, "C22": 38.8, "C23": 18.3, "C33": 37.3, "C44": 12.8, "C55": 12.3, "C66": 18.3}, "density_g_per_cm3": 2.0, "hydrostatic_bulk_modulus_GPa": 26.1, "bulk_modulus_bounds_GPa": [26.1, 26.7], "shear_modulus_bounds_GPa": [12.8, 13.3], "universal_anisotropy_index": 0.23, "bulk_over_shear_modulus": 2.03, "young_moduli_along_x_y_z_GPa": [36.6, 26.5, 26.9], "linear_compressibilities_along_x_y_z_per_TPa": [8.59, 13.7, 15.9], "longitudinal_sound_speed_km_per_s": 4.68, "transverse_sound_speed_km_per_s": 2.55, "mean_sound_speed_km_per_s": 2.85, "debye_temperature_K": 314, "minimum_lattice_thermal_conductivity_W_per_m_K": 0.75}, "ground_state": {"method": "r²SCAN", "program": "dft", "energy_above_hull_meV_per_atom": 3, "magnetic_order": "none"}, "run_times": {"this_property": ["r²SCAN relaxation in a fixed cell for the elastic constants, 7 runs (40 atoms, 24 k-points): from 27 s (4 steps) to 78 s (8 steps) on 16 vCPUs (AMD EPYC), summing to 5.8 min."]}}